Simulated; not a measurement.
{"formula": "C7H9LiO9S", "space_group": "P-1", "property": "electric field gradients and quadrupole couplings", "method": {"name": "r²SCAN+rVV10", "program": "dft", "known_error": "In our tests on 74 crystals, 83 quadrupole couplings of various elements lay typically 10% from the measured ones, and within 25% four times in five, though small ones can be far off."}, "notes": ["The gradients are for atoms at rest. Vzz is the tensor's principal value of largest size. A coupling is the size of eQVzz/h, for the isotope's tabulated quadrupole moment Q (Stone, IAEA, INDC(NDS)-0833, 2021). A site's number counts its element's sites in the structure's order.", "Our tests had no ²H. Where water or a CH₃, NH₃ or NH₄ group turns, a measured coupling is an average, and can be far smaller.", "The remaining notes are on the crystal's structure and ground state.", "In a crystal of molecules, the gap in r²SCAN+rVV10 was typically 35 to 45% narrower than by G₀W₀ in our tests."], "caution": "Some of these results are doubtful; see the notes after them.", "structure": {"cell": {"a": 6.388, "b": 8.286, "c": 10.566, "alpha": 99.52, "beta": 105.42, "gamma": 103.41}, "sites": [["Li", "2i", 0.1557, 0.4284, 0.2008], ["H", "2i", 0.0712, 0.6044, 0.4306], ["H", "2i", 0.1072, 0.1109, 0.1401], ["H", "2i", 0.126, 0.799, 0.0066], ["H", "2i", 0.117, 0.2488, 0.9742], ["H", "2i", 0.1173, 0.8287, 0.3273], ["H", "2i", 0.1772, 0.4482, 0.7931], ["H", "2i", 0.1806, 0.6062, 0.7279], ["H", "2i", 0.4002, 0.3296, 0.5932], ["H", "2i", 0.4134, 0.9382, 0.8578], ["C", "2i", 0.1889, 0.9095, 0.429], ["C", "2i", 0.224, 0.1636, 0.3318], ["C", "2i", 0.2135, 0.8354, 0.5379], ["C", "2i", 0.2555, 0.087, 0.449], ["C", "2i", 0.3081, 0.9396, 0.6706], ["C", "2i", 0.3482, 0.1919, 0.5791], ["C", "2i", 0.3743, 0.1177, 0.6891], ["O", "2i", 0.0371, 0.2336, 0.0407], ["O", "2i", 0.0809, 0.5055, 0.7397], ["O", "2i", 0.14, 0.0491, 0.2135], ["O", "2i", 0.1533, 0.6658, 0.5258], ["O", "2i", 0.2678, 0.3183, 0.3411], ["O", "2i", 0.2988, 0.3142, 0.8805], ["O", "2i", 0.3265, 0.8566, 0.7705], ["O", "2i", 0.332, 0.6053, 0.1514], ["O", "2i", 0.4336, 0.8472, 0.0548], ["S", "2i", 0.4853, 0.2555, 0.8522]], "relaxed_in": "r²SCAN+rVV10", "starting_structure": "a measured one from the Crystallography Open Database"}, "values": {"sites": {"Li": {"Vzz_1e21_V_per_m2": 0.065, "asymmetry": 0.17, "Vzz_axis": "at 52° to its shortest bond (to O)", "isotope": "7Li", "quadrupole_coupling_size_MHz": 0.063, "highest_NQR_line_MHz": 0.032}, "H1": {"Vzz_1e21_V_per_m2": 3.13, "asymmetry": 0.15, "isotope": "2H", "quadrupole_coupling_size_MHz": 0.216, "highest_NQR_line_MHz": 0.17}, "H2": {"Vzz_1e21_V_per_m2": 2.6, "asymmetry": 0.13, "isotope": "2H", "quadrupole_coupling_size_MHz": 0.18, "highest_NQR_line_MHz": 0.141}, "H3": {"Vzz_1e21_V_per_m2": 3.54, "asymmetry": 0.11, "isotope": "2H", "quadrupole_coupling_size_MHz": 0.245, "highest_NQR_line_MHz": 0.19}, "H4": {"Vzz_1e21_V_per_m2": 3.46, "asymmetry": 0.11, "isotope": "2H", "quadrupole_coupling_size_MHz": 0.239, "highest_NQR_line_MHz": 0.186}, "H5": {"Vzz_1e21_V_per_m2": 2.87, "asymmetry": 0.07, "isotope": "2H", "quadrupole_coupling_size_MHz": 0.199, "highest_NQR_line_MHz": 0.152}, "H6": {"Vzz_1e21_V_per_m2": 3.41, "asymmetry": 0.12, "isotope": "2H", "quadrupole_coupling_size_MHz": 0.236, "highest_NQR_line_MHz": 0.184}, "H7": {"Vzz_1e21_V_per_m2": 3.81, "asymmetry": 0.12, "isotope": "2H", "quadrupole_coupling_size_MHz": 0.263, "highest_NQR_line_MHz": 0.205}, "H8": {"Vzz_1e21_V_per_m2": 2.82, "asymmetry": 0.06, "isotope": "2H", "quadrupole_coupling_size_MHz": 0.195, "highest_NQR_line_MHz": 0.149}, "H9": {"Vzz_1e21_V_per_m2": 3.33, "asymmetry": 0.13, "isotope": "2H", "quadrupole_coupling_size_MHz": 0.23, "highest_NQR_line_MHz": 0.18}, "C1": {"Vzz_1e21_V_per_m2": 2.45, "asymmetry": 0.08}, "C2": {"Vzz_1e21_V_per_m2": 3.6, "asymmetry": 0.92}, "C3": {"Vzz_1e21_V_per_m2": -2.87, "asymmetry": 0.21}, "C4": {"Vzz_1e21_V_per_m2": 1.57, "asymmetry": 0.86}, "C5": {"Vzz_1e21_V_per_m2": -2.84, "asymmetry": 0.27}, "C6": {"Vzz_1e21_V_per_m2": 2.58, "asymmetry": 0.26}, "C7": {"Vzz_1e21_V_per_m2": -1.34, "asymmetry": 0.69}, "O1": {"Vzz_1e21_V_per_m2": -12.9, "asymmetry": 0.83, "isotope": "17O", "quadrupole_coupling_size_MHz": 7.98, "highest_NQR_line_MHz": 2.17}, "O2": {"Vzz_1e21_V_per_m2": -12.9, "asymmetry": 0.83, "isotope": "17O", "quadrupole_coupling_size_MHz": 8.01, "highest_NQR_line_MHz": 2.18}, "O3": {"Vzz_1e21_V_per_m2": 12.7, "asymmetry": 0.29, "isotope": "17O", "quadrupole_coupling_size_MHz": 7.88, "highest_NQR_line_MHz": 2.33}, "O4": {"Vzz_1e21_V_per_m2": 15.1, "asymmetry": 0.65, "isotope": "17O", "quadrupole_coupling_size_MHz": 9.35, "highest_NQR_line_MHz": 2.62}, "O5": {"Vzz_1e21_V_per_m2": -14.1, "asymmetry": 0.28, "isotope": "17O", "quadrupole_coupling_size_MHz": 8.72, "highest_NQR_line_MHz": 2.58}, "O6": {"Vzz_1e21_V_per_m2": 12.6, "asymmetry": 0.11, "isotope": "17O", "quadrupole_coupling_size_MHz": 7.79, "highest_NQR_line_MHz": 2.33}, "O7": {"Vzz_1e21_V_per_m2": 14.6, "asymmetry": 0.69, "isotope": "17O", "quadrupole_coupling_size_MHz": 9.05, "highest_NQR_line_MHz": 2.52}, "O8": {"Vzz_1e21_V_per_m2": 12.3, "asymmetry": 0.11, "isotope": "17O", "quadrupole_coupling_size_MHz": 7.62, "highest_NQR_line_MHz": 2.28}, "O9": {"Vzz_1e21_V_per_m2": 12.5, "asymmetry": 0.13, "isotope": "17O", "quadrupole_coupling_size_MHz": 7.72, "highest_NQR_line_MHz": 2.31}, "S": {"Vzz_1e21_V_per_m2": -1.21, "asymmetry": 0.3, "isotope": "33S", "quadrupole_coupling_size_MHz": 2.04, "highest_NQR_line_MHz": 1.03}}}, "ground_state": {"method": "r²SCAN+rVV10", "program": "dft", "energy_above_hull_meV_per_atom": 120, "magnetic_order": "none"}, "notes_on_the_results": {"notes": ["Where the asymmetry is near 1, Vzz's sign and axis say little.", "The remaining notes are on the crystal's structure and ground state.", "Its volume ends 5% smaller than in the measured structure from which it began. The calculation leaves out thermal and zero-point expansion."]}, "run_times": {"this_property": ["r²SCAN+rVV10 single point with electric field gradients (54 atoms, 72 k-points): 15 s on 16 vCPUs (AMD EPYC)."]}}